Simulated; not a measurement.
{"formula": "TlCdCl2F", "space_group": "P2_1/m", "property": "Bader charges", "method": {"name": "r²SCAN+rVV10, with Bader's analysis of the density", "program": "our DFT code", "known_error": "In our tests on over 100 crystals, our DFT code's and VASP's mean charges of an element differed by 0.01 e in the median, and by about 0.3 e at most, in perchlorates, where our DFT code's match a calculation with all the electrons."}, "notes": ["A Bader charge is not an oxidation state: in a salt it's usually smaller, and in an alloy it also counts how the atoms share the space.", "Our own script averages the atoms' charges, and gives any maximum of the density on a bond between two like atoms of a non-metal or metalloid to those atoms.", "The values leave out spin–orbit coupling.", "The remaining notes are on the crystal's structure and ground state.", "Without spin–orbit coupling, the gap in r²SCAN+rVV10 of a halide of Tl or Pb is typically about 10% too narrow."], "values": {"mean_charges_e": {"Tl": 0.82, "Cd": 1.26, "Cl": -0.65, "F": -0.79}, "mean_basin_volumes_Å3": {"Tl": 31.3, "Cd": 15.5, "Cl": 29.1, "F": 14.4}}, "structure": {"cell": {"a": 7.788, "b": 3.897, "c": 8.353, "beta": 107.53}, "sites": [["Tl", "2e", 0.1281, 0.25, 0.3394], ["Cd", "2e", 0.3598, 0.25, 0.8078], ["Cl", "2e", 0.5845, 0.25, 0.3728], ["Cl", "2e", 0.7055, 0.25, -0.0047], ["F", "2e", 0.0815, 0.25, 0.6435]], "relaxed_in": "r²SCAN+rVV10", "starting_structure": "a calculated one from the Alexandria database"}, "ground_state": {"method": "r²SCAN+rVV10", "program": "our DFT code", "energy_above_hull_meV_per_atom": 42, "magnetic_order": "none"}, "run_times": {"this_property": ["Our DFT code, r²SCAN+rVV10 single point with Bader charges (10 atoms, 160 k-points): 9 s on 16 vCPUs (Intel Xeon)."]}}